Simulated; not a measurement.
{"formula": "Pt2Te3", "space_group": "R-3m", "property": "Seebeck coefficient against doping and temperature", "of": {"carriers": "electrons"}, "method": {"name": "Boltzmann equation at a constant relaxation time, on HSE06's bands with spin–orbit coupling, as our own script fitted them to its levels and r²SCAN's", "program": "The DFT code and BoltzTraP2 26.3.1", "known_error": "In our tests on five undoped semimetals at 300 K, it had the wrong sign in two, and missed the measured coefficients by 8 to 79 μV/K, while it gave another, Fe₂VAl, a false gap of about 1 eV. In later tests with the DFT code on ScAs and WSi₂, whose bands overlap by over 1 eV, it had the right signs, and missed their small coefficients by up to 7 μV/K. Our only test on a doped crystal whose bands overlap by over 0.1 eV in r²SCAN was Cu₃SbSe₄, which is really a semiconductor, and there it missed measured coefficients by up to 370 μV/K."}, "notes": ["Each mass is that of one parabolic band with as many electrons and the same conductivity or Seebeck coefficient. Those are of the electrons alone, and count the undoped crystal's own among them. The Seebeck mass is null where no such band was found.", "The values without an axis are for grains of all orientations side by side.", "While one sign of carrier conducts, the coefficient depends on how the relaxation time changes with energy, and not on its length. The second set of values has scattering in proportion to the density of states, which in doped crystals missed measurements by more, nearly always falling short, and sometimes had the wrong sign. Among undoped semimetals it had the measured sign in CoSi, NbP, NbAs, TaAs and ScAs, but on r²SCAN's bands not in Fe₂VAl.", "Doping only moves the Fermi level in the static crystal's bands, which is crude at 10²¹ per cm³. Phonon drag and polarons are left out, and whether the crystal can be so doped or so heated isn't calculated."], "caution": "Some of these results are doubtful; see the notes after them.", "structure": {"cell": {"a": 4.012, "c": 51.682}, "sites": [["Pt", "6c", 0, 0, 0.0514], ["Pt", "6c", 0, 0, 0.1526], ["Te", "6c", 0, 0, 0.255], ["Te", "6c", 0, 0, 0.3585], ["Te", "6c", 0, 0, 0.4626]], "relaxed_in": "r²SCAN+rVV10", "starting_structure": "a calculated one from the Materials Project"}, "values": {"seebeck_coefficient_microvolt_per_K": null}, "ground_state": {"method": "r²SCAN+rVV10", "program": "dft", "energy_above_hull_meV_per_atom": 0, "magnetic_order": "none"}, "notes_on_the_results": {"notes": ["The interpolation misses further points by about 30 meV, which is more than our check allows. So the figures are only a guide, and aren't counted as this crystal's values.", "The bands are r²SCAN's, corrected by a fit to HSE06's own levels at 37 k-points. Near the edges the fit misses a point that is left out of it by about 6 meV, on average.", "The bands have an overlap of 2.87 eV, against an overlap of 2.38 eV in r²SCAN with spin–orbit coupling. A narrow gap or an overlap can change much with the method, and these results with it. HSE06 was made self-consistent on a thin k-mesh, which can widen a narrow gap by about 0.05 eV.", "Within 0.3 eV of their bottom, the conduction bands have minima at a point near k = (0.33, 0.32, 0.23) (2 valleys). Here k is in the reciprocal axes of the conventional cell. Valleys with a barrier of under 15 meV between them count as one.", "BoltzTraP2 interpolated the bands from 677 k-points that symmetry leaves distinct, and misses further points in and around the overlap by about 30 meV.", "If the real crystal has a gap, even HSE06 may leave it too narrow or closed, since the structure was relaxed without one, which can move the bonds that set it.", "The undoped crystal's own electrons and holes change the coefficient by 10 μV/K or more up to 10²¹ per cm³ at 300 K, up to 10²¹ at 600 K and up to 10²¹ at 900 K, and the second set's often at heavier doping and lower temperature too. Those values, of which some even have their sign reversed, hang on the overlap, and on giving electrons and holes the same relaxation time.", "The undoped values hang on the overlap, and the coefficient above all on the assumption that electrons and holes have the same relaxation time.", "No doping that was calculated gives the coefficient the carriers' own sign, so they have no power factor.", "The remaining notes are on the crystal's structure and ground state.", "The crystal's relaxation began in space group C2/m with 10 atoms in the primitive cell, and ended within 0.03 Å of the higher symmetry of space group R-3m."]}, "run_times": {"this_property": ["r²SCAN single point (10 atoms, 48 k-points): 12 s on 4 vCPUs (AMD EPYC).", "r²SCAN single point (10 atoms, 384 k-points): 12 s on 16 vCPUs (AMD EPYC).", "r²SCAN single point with band energies (10 atoms, 200 k-points, bands at 282 k-points): 36 s on 16 vCPUs (AMD EPYC).", "r²SCAN+SOC single point with band energies, 15 runs (10 atoms, 200 k-points): from 28 s (bands at 7 k-points) to 70 s (bands at 52 k-points) on 16 vCPUs (AMD EPYC), summing to 12 min.", "Gaussian-process model of a hybrid's correction to the bands, 3 runs: 1 to 2 s each on 4 vCPUs (AMD EPYC), summing to 4 s.", "HSE06+SOC single point with band energies, 3 runs (10 atoms, 16 k-points, light settings): from 7.3 min (bands at 9 k-points) to 12 min (bands at 12 k-points) on 16 vCPUs (AMD EPYC), summing to 28 min.", "BoltzTraP2, band interpolation and Boltzmann transport (10 atoms, 19 bands, 677 irreducible k-points): 41 s on 4 vCPUs (AMD EPYC).", "BoltzTraP2, band interpolation and search for valleys (10 atoms, 19 bands, 677 irreducible k-points): 34 s on 4 vCPUs (AMD EPYC).", "Together these used 11 vCPU-hours."]}}